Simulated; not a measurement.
{"formula": "Ba3MgMo2O9", "space_group": "C2", "property": "electronic permittivity and Born charges", "method": {"name": "HSE06 perturbation theory, with the ions held, on the structure from r²SCAN+U (U = 2.7 eV on Mo), in its magnetic order", "program": "dft", "known_error": "In our tests of HSE06 on 15 magnetic insulators, beside four in which it gave no value or didn't finish, the electronic permittivity was typically 6% from the measured one, and no crystal's mean error was much over 10%, except in two compounds of Eu, whose values were 20 and 51% too high, but no tested crystal had a moment on a 4d or 5d metal."}, "notes": ["The indices and the reflectance, at normal incidence, hold well below the gap and above the vibrations, and the polarisability is by Clausius and Mossotti's relation. A single permittivity is a mean over directions, and the single index and the reflectance follow from the mean electronic permittivity. The principal indices are listed lowest first, and the birefringence is their spread.", "Tensors have x along a and y in the plane of a and b, and a Born tensor is that of the atom at its site's listed position, with a row for each direction of the field. An element's sites are numbered in the structure's order.", "The structure's stability wasn't tested in HSE06.", "The remaining notes are on the crystal's structure and ground state.", "The gap in r²SCAN+U may be too narrow, but a U on Mo or W can also open a gap in a crystal that is really a metal.", "r²SCAN+U can choose the wrong magnetic order, or give one to a crystal that really has none.", "A U can give moments to a compound with one d electron that really has none, as it does the metal SrVO₃, and VO₂, whose ions really pair.", "With a U, an order of the d orbitals can distort a crystal far more than it really does."], "caution": "Some of these results are doubtful; see the notes after them.", "values": {"electronic_permittivity": 5.19, "refractive_index": 2.28, "principal_refractive_indices": [2.251, 2.275, 2.307], "birefringence": 0.055, "reflectance_below_the_gap": 0.152, "electronic_polarisability_Å3_per_formula_unit": 28.1, "electronic_permittivity_tensor": [[5.3, 0, -0.07], [0, 5.18, 0], [-0.07, 0, 5.09]], "born_charges_e": [{"site": "Ba1", "mean": 2.71, "tensor": [[3.09, 0, -0.01], [0, 3.21, 0], [0.05, 0, 1.82]]}, {"site": "Ba2", "mean": 2.83, "tensor": [[2.56, 0.09, 0.08], [0.08, 2.62, -0.12], [0.05, 0.05, 3.29]]}, {"site": "Mg", "mean": 3.1, "tensor": [[2.96, 0, 0.04], [0, 3.01, 0], [-0.02, 0, 3.34]]}, {"site": "Mo", "mean": 6.17, "tensor": [[6.27, -0.55, 0.08], [-0.55, 6.37, -1.04], [-0.03, -0.79, 5.89]]}, {"site": "O1", "mean": -2.69, "tensor": [[-4.14, 0, 1.81], [0, -1.64, 0], [1.08, 0, -2.31]]}, {"site": "O2", "mean": -2.56, "tensor": [[-2.14, -0.55, -0.51], [-0.49, -2.88, -0.72], [-0.54, -0.86, -2.64]]}, {"site": "O3", "mean": -2.7, "tensor": [[-2.28, 0.54, -0.36], [0.65, -3.12, 0.91], [-0.49, 0.99, -2.69]]}, {"site": "O4", "mean": -2.62, "tensor": [[-3.1, -0.1, 0.74], [0.06, -2.0, -0.19], [1.05, -0.08, -2.77]]}, {"site": "O5", "mean": -2.69, "tensor": [[-2.26, 1.0, -0.95], [0.92, -3.29, 1.5], [-0.6, 1.02, -2.52]]}]}, "structure": {"cell": {"a": 10.031, "b": 5.716, "c": 7.052, "beta": 90.93}, "sites": [["Ba", "2a", 0, 0, 0], ["Ba", "4c", 0.1665, 0.4946, 0.3361], ["Mg", "2b", 0, 0.9993, 0.5], ["Mo", "4c", 0.1658, 0.4945, 0.8248], ["O", "2a", 0, 0.4987, 0], ["O", "4c", 0.0862, 0.2519, 0.6735], ["O", "4c", 0.0877, 0.736, 0.681], ["O", "4c", 0.1726, 0.9913, 0.3285], ["O", "4c", 0.247, 0.2735, 0.0012]], "relaxed_in": "r²SCAN+U (U = 2.7 eV on Mo)", "starting_structure": "a calculated one from the Alexandria database"}, "ground_state": {"method": "r²SCAN+U", "program": "dft", "energy_above_hull_meV_per_atom": 12, "magnetic_order": "antiferromagnetic"}, "notes_on_the_results": {"notes": ["Where the gap without exact exchange is narrow or closed, as it is here, HSE06's electronic permittivity can be far off.", "The remaining notes are on the crystal's structure and ground state.", "The crystal's relaxation began in space group P-3m1 with 15 atoms in the primitive cell, and didn't keep that symmetry."]}, "run_times": {"this_property": ["HSE06 single point (30 atoms, 18 k-points, spin-polarised): 8.7 min on 16 vCPUs (Intel Xeon).", "HSE06 DFPT permittivity and Born charges with their ground state (30 atoms, 18 k-points, further k-points of its own for the field's response, spin-polarised): 16 min on 32 vCPUs (Intel Xeon).", "Together these used 11 vCPU-hours."]}}